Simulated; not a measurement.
{"formula": "Fe2Pt9Zn", "space_group": "P4/mmm", "property": "relaxed structure and formation energy", "method": {"name": "r²SCAN", "program": "our DFT code", "known_error": "On magnetic metals in our tests, it missed measured formation enthalpies by 0.08 eV per atom and volumes by 2% on average. Its competing phases and elements may have used any of our builds. Put on one zero, their energies agreed within 0.13 meV per atom in nine of ten, but about one magnetic run in fifty ended in another state."}, "notes": ["A learned potential took the relaxation's first steps, and DFT finished it. No distortion of lower symmetry was looked for, except any that an order of spins or orbitals brings, so the crystal may be unstable against one.", "The values with spin–orbit coupling rest on a further run, with no atom moved and the spins started along c. All the others leave it out. In our tests on six compounds, our DFT code and VASP differed by 0.01 eV per atom on average in the coupling's effect on the formation energy.", "The hull is built from a list of measured and predicted phases of these elements, in the same method. Most of those were relaxed by a learned potential and then loosely by DFT, which in a few left the potential's cell as it was.", "In our tests the cohesive energies of 22 transition metals missed by 0.4 eV per atom on average, and a compound carries its elements' errors in proportion.", "The states at the Fermi level are averaged over about 0.1 eV.", "A label such as Pt1 counts that element's sites, in the structure's order.", "The formation energy is relative to ferromagnetic bcc Fe, fcc Pt and hcp Zn.", "Our list of phases has no other structure of this formula, so none was compared.", "r²SCAN puts the magnetic metals Cr, Fe and Co too low in energy beside many of their compounds, so one that has been made can seem unstable, most of all where that element is among its competing phases. In our tests, the formation energies of CoSb, Co₂P, Zr₂Co, HfCo₂, FeGe, FeSi and Cr₃Si lay about 0.1 to 0.2 eV per atom above measured ones, but those of Pt's alloys with Cr or Fe (CrPt₃, FePt, FePt₃ and Fe₃Pt) lay about as far below.", "r²SCAN can give a metal moments that are too large, or that the real one lacks, and can choose the wrong order."], "values": {"formation_energy_eV_per_atom": -0.329, "energy_above_hull_meV_per_atom": 0, "cohesive_energy_eV_per_atom": 5.49, "band_gap_eV": 0.0, "states_at_fermi_level_per_eV_per_atom": 0.76, "unenhanced_sommerfeld_coefficient_mJ_per_K2_per_mol_of_atoms": 1.79, "density_g_per_cm3": 18.23, "volume_Å3_per_atom": 14.68, "magnetic_order": "antiferromagnetic", "kind_of_order_is_decided_in_this_method": true, "net_moment_μB_per_formula_unit": 0.0, "formation_energy_with_spin_orbit_eV_per_atom": -0.308, "band_gap_with_spin_orbit_eV": 0.0, "states_at_fermi_level_with_spin_orbit_per_eV_per_atom": 0.78, "dimensions_of_bonding": 3, "is_polar": false, "nearest_neighbours_Å": {"Fe–Pt": 2.72, "Pt–Pt": 2.74, "Pt–Zn": 2.75}, "neighbours": {"Fe": "12 Pt (4 at 2.72, 4 at 2.75 and 4 at 2.77 Å) [cuboctahedron]", "Pt1": "4 Zn at 2.75 Å and 8 Pt at 2.76 Å [cuboctahedron]", "Pt2": "8 Pt (4 at 2.74 and 4 at 2.75 Å) and 4 Fe at 2.77 Å [cuboctahedron]", "Pt3": "8 Pt at 2.74 Å and 4 Fe at 2.75 Å [cuboctahedron]", "Pt4": "2 Fe at 2.72 Å, 8 Pt (2 at 2.74, 4 at 2.75 and 2 at 2.76 Å) and 2 Zn at 2.76 Å [cuboctahedron]", "Zn": "12 Pt (4 at 2.75 and 8 at 2.76 Å) [cuboctahedron]"}, "shortest_distances_of_other_pairs_Å": {"Fe–Zn": 3.87, "Fe–Fe": 3.88, "Zn–Zn": 3.88}, "lowest_mixture_of_other_formulas": [{"formula": "FePt6Zn", "space_group": "P4/mmm", "share_of_atoms": 0.667, "formation_energy_eV_per_atom": -0.344, "structure_is_from": "OQMD"}, {"formula": "FePt3", "space_group": "Pm-3m", "share_of_atoms": 0.333, "formation_energy_eV_per_atom": -0.297, "structure_is_from": "the Materials Project"}], "energy_above_that_mixture_meV_per_atom": -1}, "structure": {"cell": {"a": 3.883, "c": 11.678}, "sites": [["Fe", "2g", 0, 0, 0.3311], ["Pt", "1c", 0.5, 0.5, 0], ["Pt", "2e", 0, 0.5, 0.5], ["Pt", "2h", 0.5, 0.5, 0.3343], ["Pt", "4i", 0, 0.5, 0.1685], ["Zn", "1a", 0, 0, 0]], "relaxed_in": "r²SCAN", "before_relaxation": {"source": "a calculated one from the Alexandria database", "space_group": "P4/mmm", "cell": {"a": 3.925, "c": 11.738}, "sites": [["Fe", "2g", 0, 0, 0.3308], ["Pt", "1c", 0.5, 0.5, 0], ["Pt", "2e", 0, 0.5, 0.5], ["Pt", "2h", 0.5, 0.5, 0.3348], ["Pt", "4i", 0, 0.5, 0.1697], ["Zn", "1a", 0, 0, 0]]}}, "run_times": {"relaxation_and_ground_state": ["The learned potential PET-OMat, first guess at the structure, which DFT may not use (12 atoms): 9 s on 4 vCPUs (AMD EPYC).", "Our DFT code, r²SCAN single point, 8 runs (12 atoms): from 10 s (243 k-points, light settings) to 32 s (243 k-points, spin-polarised, light settings) on 4 vCPUs (AMD EPYC), summing to 2.8 min.", "Our DFT code, r²SCAN single point, 16 runs (spin-polarised): from 12 s (24 atoms, 100 k-points, light settings) to 66 s (24 atoms, 400 k-points) on 16 vCPUs (AMD EPYC), summing to 7.3 min.", "Our DFT code, r²SCAN relaxation, 5 runs (spin-polarised): from 16 s (12 atoms, 200 k-points, 4 steps) to 1.9 min (24 atoms, 400 k-points, 4 steps) on 16 vCPUs, summing to 5.6 min.", "Our DFT code, r²SCAN single point with band energies (24 atoms, 400 k-points, bands at 120 k-points, spin-polarised): 1.7 min on 16 vCPUs (AMD EPYC).", "Our DFT code, r²SCAN single point with density of states (24 atoms, 64 k-points, 512-point k-mesh for the density of states, spin-polarised): 50 s on 16 vCPUs (AMD EPYC).", "Our DFT code, r²SCAN+SOC single point with density of states (24 atoms, 64 k-points, 512-point k-mesh for the density of states): 1.8 min on 16 vCPUs (AMD EPYC).", "Together these used 4.8 vCPU-hours."]}}